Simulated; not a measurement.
{"formula": "BiB2O4F", "space_group": "P3_2", "property": "dielectric response", "method": {"name": "r²SCAN perturbation theory, at 0 K", "program": "dft", "known_error": "In our tests of r²SCAN on salts of Pb or Bi, without spin–orbit coupling, the static permittivity was typically 17% from the measured one and up to 68% (12 crystals), and no electronic permittivity under 10 was compared with a measurement."}, "notes": ["r²SCAN can greatly overstate the polar distortion of a salt of Pb or Bi, and the frequencies and the static permittivity may then be well off.", "The indices and the reflectance, at normal incidence, hold well below the gap and above the vibrations, and the polarisability is by Clausius and Mossotti's relation. A single permittivity is a mean over directions, and the single index and the reflectance follow from the mean electronic permittivity. The principal indices are listed lowest first, and the birefringence is their spread.", "Tensors have x along a and y in the plane of a and b, and a Born tensor is that of the atom at its site's listed position, with a row for each direction of the field. An element's sites are numbered in the structure's order.", "The listed frequencies are harmonic, at Γ and transverse, with each degenerate set given once. Stability away from Γ wasn't calculated.", "The static permittivity is for a cell that keeps its shape, so it leaves out any part from a piezoelectric strain.", "The remaining notes are on the crystal's structure and ground state.", "With spin–orbit coupling a gap in r²SCAN is usually too narrow, so it needn't be nearer the real one than the gap without."], "structure": {"cell": {"a": 6.722, "c": 6.47}, "sites": [["Bi", "3a", 0.0393, 0.4331, 0], ["B", "3a", 0.017, 0.3965, 0.4506], ["B", "3a", 0.0237, 0.9035, 0.0018], ["O", "3a", 0.0375, 0.0946, 0.886], ["O", "3a", 0.149, 0.5914, 0.3149], ["O", "3a", 0.1529, 0.3528, 0.6007], ["O", "3a", 0.3108, 0.1089, 0.6404], ["F", "3a", 0.5763, 0.1445, 0.9025]], "relaxed_in": "r²SCAN", "starting_structure": "a measured one from the Crystallography Open Database"}, "values": {"static_permittivity": 14.1, "electronic_permittivity": 3.62, "ionic_permittivity": 10.4, "refractive_index": 1.9, "principal_refractive_indices": [1.893, 1.893, 1.925], "birefringence": 0.032, "reflectance_below_the_gap": 0.097, "electronic_polarisability_Å3_per_formula_unit": 9.4, "static_permittivity_tensor": [[14.9, 0, 0], [0, 14.9, 0], [0, 0, 12.3]], "electronic_permittivity_tensor": [[3.58, 0, 0], [0, 3.58, 0], [0, 0, 3.7]], "born_charges_e": [{"site": "Bi", "mean": 4.36, "tensor": [[3.97, -0.24, -0.23], [0.01, 4.9, 0.36], [-0.54, 0.1, 4.21]]}, {"site": "B1", "mean": 2.61, "tensor": [[2.39, -0.02, 0.07], [-0.01, 2.32, -0.29], [0.2, -0.35, 3.11]]}, {"site": "B2", "mean": 2.56, "tensor": [[2.58, 0.41, 0.15], [-0.3, 2.73, -0.39], [0.26, 0.14, 2.36]]}, {"site": "O1", "mean": -2.01, "tensor": [[-1.42, 0.49, 0.14], [0.94, -2.49, 0.16], [0.25, 0.23, -2.12]]}, {"site": "O2", "mean": -2.06, "tensor": [[-0.97, -0.33, 0.07], [-0.41, -2.87, 0.01], [-0.15, -0.14, -2.33]]}, {"site": "O3", "mean": -2.08, "tensor": [[-2.05, -0.11, -0.56], [-0.06, -2.17, 0.14], [-0.53, 0.1, -2.01]]}, {"site": "O4", "mean": -2.11, "tensor": [[-2.48, 0.67, 0.25], [0.78, -1.89, -0.22], [0.25, 0.03, -1.95]]}, {"site": "F", "mean": -1.27, "tensor": [[-1.19, -0.55, -0.31], [-0.63, -1.36, -0.35], [-0.32, -0.33, -1.27]]}], "infrared_active_frequencies_cm-1": [81, 86, 101, 104, 123, 127, 142, 159, 169, 170, 177, 243, 265, 291, 316, 323, 377, 412, 440, 448, 477, 507, 538, 548, 577, 589, 607, 650, 666, 714, 753, 763, 851, 853, 876, 891, 927, 940, 968, 974, 979, 1003, 1025, 1050, 1063, 1144], "permittivity_that_each_adds": [0.0, 0.94, 0.63, 0.48, 0.25, 0.99, 0.29, 3.18, 0.46, 0.22, 0.95, 0.05, 0.16, 0.01, 0.07, 0.02, 0.02, 0.01, 0.01, 0.02, 0.05, 0.02, 0.0, 0.0, 0.02, 0.06, 0.03, 0.01, 0.0, 0.08, 0.0, 0.15, 0.1, 0.01, 0.03, 0.15, 0.2, 0.04, 0.15, 0.14, 0.17, 0.01, 0.1, 0.06, 0.1, 0.0], "other_optical_frequencies_cm-1": [], "highest_polar_longitudinal_frequency_cm-1": 1164}, "ground_state": {"method": "r²SCAN", "program": "dft", "energy_above_hull_meV_per_atom": 0, "magnetic_order": "none"}, "notes_on_the_results": {"notes": ["Of the 10.4 that the ions add to the mean permittivity, 3.18 comes from the vibration at 159 cm⁻¹ (kinetic energy 48% O, 30% Bi and 13% F), 0.99 from that at 127 cm⁻¹ (40% Bi, 33% F and 23% O) and 0.95 from that at 177 cm⁻¹ (44% O, 26% Bi and 21% F). The lowest vibration that adds 0.1 or more is at 86 cm⁻¹ (91% Bi), and adds 0.94. The polar vibrations' mean frequency, weighted by what each adds and taken over inverse squares, is 143 cm⁻¹.", "The lowest optical vibration's kinetic energy is 95% Bi, and the highest one's 65% B and 35% O.", "The remaining notes are on the crystal's structure and ground state.", "Without spin–orbit coupling, a wide gap in r²SCAN of an oxide of Bi is typically within about 10% of the measured edge of absorption."]}, "run_times": {"this_property": ["r²SCAN DFPT Γ-point phonons, permittivity and Born charges with their ground state (24 atoms, 4×4×4 k-mesh, 4×4×4 k-mesh for the density and further k-points of its own for the field's response): 48 s on 16 vCPUs (AMD EPYC)."]}}